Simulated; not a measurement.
{"material": "amorphous SiO₂/largely crystalline HfO₂ with an oxide layer of 75% B and 25% Ag", "family": "dipole layers between amorphous silica and largely crystalline hafnia", "design": {"dopant": "Ag", "codopant": "B", "share": 75}, "added_cations_1e14_per_cm2": {"Ag": 1.81, "B": 5.44}, "method": "Learned potentials made this structure. NEP89 quenched the two films, and PET-MAD relaxed them, and then, with every mass set to 25 u, melted the middle of the stack at 5000 K, held it at 3200 K for 4.5 ps, cooled it to 1400 K in 9 ps and then to 100 K, and relaxed it. r²SCAN at 500 eV (PAW, Γ point, dipole correction) then relaxed it for up to 12 steps, towards 0.12 eV/Å. Atoms tagged 0 stayed where the potentials put them, and those tagged 2 moved as one body. The undoped stacks' and crystalline oxides' values were calculated beforehand in the DFT code, with the same PAW files. A threshold shift is the vacuum step of a blank, which is the same stack with a layer of HfO₂, less this stack's.", "check_against_measurements": "This method missed its check: for six elements, differences between mean shifts were 0.32 V off, where 0.25 was allowed and predicting no change gives 0.44. That supports a large change's direction, and not its size. The other quantities are unchecked. No measured shift was compared for Ag. No measured shift was compared for B.", "limits": "There is no silicon channel, gate metal or fixed charge, and the layer was put at the interface by hand. The potentials have no explicit long-range electrostatics. PET-MAD's energies favour large dipoles more than r²SCAN's do, so it probably exaggerates differences between layers. The slab's free faces can set its gap. The melt's height is fixed by an assumed volume for each oxide, which the added thickness mostly repeats.", "note": "This is one small glass. Its step scatters from glass to glass by 0.6 to 1.2 V, depending on the layer, so only the mean of many is a prediction. A state's shares are as the DFT code divides it among the atoms, and another division would give other shares.", "zero_of_the_shifts": "The blank only adds HfO₂ to HfO₂, which should shift nothing, yet its vacuum step lies 0.26 ± 0.05 V from that of the stack with no layer, for an unknown cause. So the zero of these shifts is unsure by about that much, and those from the blank were mostly more negative than the measured ones.", "threshold_shift_of_all_cells_V": {"mean": -0.613, "standard_error": 0.095, "cells": 127, "mean_from_the_stack_with_no_layer": -0.352}, "r2SCAN": {"vacuum_step_hafnia_less_silica_eV": -2.232, "slab_gap_eV": 3.003, "highest_filled_state_shares": {"Si": 0.0, "O": 0.31, "Hf": 0.03, "B": 0.01, "Ag": 0.65}, "lowest_empty_state_shares": {"Si": 0.0, "O": 0.39, "Hf": 0.61, "B": 0.0, "Ag": 0.0}, "threshold_shift_V": 0.836, "largest_force_left_eV_per_angstrom": 0.098, "dopants": {"Ag": {"effective_coordination_number": 5.2, "oxygen_bond_angstrom": 2.472, "share_of_its_oxygens_on_Si": 0.09, "share_of_its_oxygens_on_Hf": 0.82}, "B": {"effective_coordination_number": 2.99, "oxygen_bond_angstrom": 1.367, "share_of_its_oxygens_on_Si": 0.29, "share_of_its_oxygens_on_Hf": 0.43}}, "Si_O_Si_bridges": 45, "oxygens_on_one_Si": 6, "O_O_bonds": 0}, "structure_from_the_learned_potentials": {"cell_angstrom": [10.5, 10.5, 28.0], "elements": "Si O O Si O O O O O O O O O O Si O O O O Si O Si O Si O O O Si O O Si O Si Si O O O O O Si O O Si Si Si Si Si O O O O O O Si Si O O O Si Si Si Si O O O O O O Si Si O O O O Hf O O Hf Hf O O Hf O O O O O Hf Hf O O Hf Hf O O Hf O O O O O Hf O O O Hf Hf Hf O O Hf O O O Hf O O O O O O O O Hf O Hf Hf Hf Hf O O O O O O O O Hf Hf Hf Hf O O O O O B B B O O B B O O O O O Ag O B Ag", "tags": "100111110011010010000000101011011001100100010100000110010011110011111001221221222221111112221121211121212221121212221122112211212111221212221111111111111111111111", "positions_angstrom": [[5.538, 4.867, 9.55], [6.033, 1.217, 6.065], [3.886, 8.082, 8.381], [3.722, 4.373, 11.828], [1.095, 0.628, 11.63], [0.22, 6.096, 11.479], [10.425, 0.832, 9.235], [6.536, 3.615, 9.626], [4.447, 2.524, 7.792], [1.002, 2.716, 5.028], [3.892, 3.103, 12.836], [7.95, 1.928, 11.072], [8.086, 0.843, 7.751], [1.638, 7.691, 9.639], [3.244, 1.565, 8.321], [6.092, 9.52, 7.597], [0.376, 3.035, 10.868], [9.304, 9.105, 7.8], [6.905, 5.936, 5.793], [1.547, 9.244, 5.632], [5.449, 5.414, 8.044], [9.769, 4.477, 8.261], [0.288, 3.91, 7.16], [2.596, 6.413, 5.755], [6.673, 10.379, 12.116], [10.462, 9.365, 5.353], [8.31, 10.051, 10.065], [6.982, 0.121, 6.767], [7.203, 6.012, 12.745], [4.227, 4.25, 10.285], [2.14, 1.703, 5.643], [8.346, 4.52, 11.268], [5.822, 6.472, 12.002], [4.805, 9.402, 8.568], [7.857, 9.764, 5.699], [8.948, 3.31, 8.99], [2.16, 4.634, 11.616], [8.753, 5.523, 7.57], [1.642, 5.239, 5.157], [0.938, 1.579, 10.333], [5.622, 3.816, 5.892], [9.032, 7.354, 5.736], [8.516, 5.862, 6.006], [8.05, 0.36, 11.454], [4.952, 2.414, 6.241], [0.195, 10.006, 12.427], [9.152, 8.893, 6.164], [4.192, 6.049, 5.735], [2.104, 0.169, 5.091], [2.278, 7.878, 5.05], [9.487, 4.816, 5.145], [2.46, 1.805, 9.728], [0.05, 8.723, 11.426], [5.515, 5.344, 6.408], [2.284, 7.912, 8.132], [5.207, 9.534, 10.118], [2.138, 6.531, 7.31], [2.01, 1.713, 7.279], [9.111, 10.475, 8.721], [1.066, 7.489, 11.194], [0.73, 4.659, 10.838], [7.968, 3.302, 10.267], [3.814, 0.082, 8.159], [1.738, 9.137, 7.235], [0.354, 5.058, 9.312], [0.825, 9.567, 13.829], [6.005, 6.161, 10.417], [4.565, 5.581, 12.524], [5.362, 9.531, 11.72], [0.465, 4.179, 5.57], [3.65, 2.209, 5.293], [5.544, 8.021, 12.267], [7.241, 10.162, 22.906], [1.993, 3.151, 22.923], [7.314, 8.573, 18.81], [1.993, 10.155, 22.911], [4.436, 6.648, 22.972], [2.36, 8.609, 18.778], [5.865, 3.151, 21.432], [9.68, 3.154, 22.969], [7.24, 3.158, 22.899], [0.62, 10.156, 21.439], [9.682, 6.658, 22.963], [8.484, 10.391, 18.834], [6.694, 8.866, 16.881], [8.376, 2.838, 18.483], [1.043, 4.762, 17.175], [4.812, 3.286, 17.191], [7.351, 4.785, 18.773], [1.992, 6.658, 22.921], [4.436, 3.146, 22.967], [0.622, 3.157, 21.448], [2.207, 4.758, 18.801], [5.975, 3.187, 19.322], [10.005, 4.905, 21.154], [2.069, 8.03, 14.315], [2.029, 8.403, 20.959], [3.137, 10.431, 18.386], [6.021, 10.097, 19.364], [5.842, 1.593, 17.197], [7.277, 8.405, 20.954], [0.011, 6.688, 17.154], [10.004, 8.407, 21.148], [3.178, 2.85, 18.361], [2.032, 4.908, 20.966], [8.535, 8.406, 22.536], [3.285, 1.398, 22.544], [6.993, 1.345, 18.799], [4.039, 7.866, 18.131], [7.279, 4.913, 20.95], [1.895, 1.356, 18.846], [4.436, 10.148, 22.97], [0.765, 10.114, 19.364], [9.682, 10.156, 22.962], [8.532, 1.406, 22.533], [7.276, 1.406, 20.948], [8.622, 10.134, 16.127], [6.529, 6.677, 19.145], [10.004, 1.409, 21.149], [4.749, 1.399, 21.148], [1.047, 8.605, 17.227], [0.799, 3.234, 19.324], [4.754, 4.902, 21.157], [3.284, 8.398, 22.545], [8.69, 4.354, 13.563], [4.855, 6.661, 16.75], [8.532, 4.905, 22.536], [9.987, 9.99, 17.566], [5.866, 10.152, 21.437], [0.394, 1.403, 17.41], [9.187, 5.249, 18.09], [3.505, 6.948, 15.406], [2.029, 1.41, 20.96], [4.752, 8.399, 21.154], [9.124, 8.03, 17.949], [7.242, 6.657, 22.915], [9.206, 0.141, 12.545], [0.623, 6.656, 21.445], [5.871, 6.652, 21.442], [3.288, 4.899, 22.55], [10.026, 3.349, 17.501], [3.487, 9.52, 14.611], [1.246, 6.639, 19.033], [9.409, 3.662, 15.667], [8.105, 8.111, 15.086], [4.123, 10.274, 12.44], [7.588, 6.837, 15.209], [8.862, 4.622, 14.893], [7.772, 9.076, 15.989], [4.102, 3.392, 15.252], [6.292, 6.608, 15.345], [4.02, 2.603, 14.113], [3.85, 0.011, 13.768], [6.216, 4.731, 17.151], [8.589, 5.869, 15.431], [4.026, 1.258, 14.336], [2.18, 7.54, 12.391], [0.754, 6.823, 15.311], [4.578, 10.139, 16.584], [3.809, 5.178, 17.715], [8.078, 4.985, 12.528], [2.334, 4.968, 15.095]]}, "structure_after_r2SCAN": {"cell_angstrom": [10.5, 10.5, 28.0], "elements": "Si O O Si O O O O O O O O O O Si O O O O Si O Si O Si O O O Si O O Si O Si Si O O O O O Si O O Si Si Si Si Si O O O O O O Si Si O O O Si Si Si Si O O O O O O Si Si O O O O Hf O O Hf Hf O O Hf O O O O O Hf Hf O O Hf Hf O O Hf O O O O O Hf O O O Hf Hf Hf O O Hf O O O Hf O O O O O O O O Hf O Hf Hf Hf Hf O O O O O O O O Hf Hf Hf Hf O O O O O B B B O O B B O O O O O Ag O B Ag", "tags": "100111110011010010000000101011011001100100010100000110010011110011111001221221222221111112221121211121212221121212221122112211212111221212221111111111111111111111", "positions_angstrom": [[5.487, 4.884, 9.53], [6.033, 1.217, 6.065], [3.886, 8.082, 8.381], [3.712, 4.396, 11.738], [1.107, 0.658, 11.588], [0.212, 6.145, 11.445], [10.432, 0.856, 9.21], [6.429, 3.589, 9.662], [4.447, 2.524, 7.792], [1.002, 2.716, 5.028], [3.962, 3.035, 12.589], [7.934, 2.001, 11.064], [8.086, 0.843, 7.751], [1.593, 7.732, 9.611], [3.244, 1.565, 8.321], [6.092, 9.52, 7.597], [0.374, 3.065, 10.856], [9.304, 9.105, 7.8], [6.905, 5.936, 5.793], [1.547, 9.244, 5.632], [5.449, 5.414, 8.044], [9.769, 4.477, 8.261], [0.288, 3.91, 7.16], [2.596, 6.413, 5.755], [6.685, 10.408, 12.111], [10.462, 9.365, 5.353], [8.321, 10.1, 10.066], [6.982, 0.121, 6.767], [7.259, 6.093, 12.584], [4.094, 4.361, 10.171], [2.14, 1.703, 5.643], [8.341, 4.656, 10.991], [5.81, 6.511, 11.94], [4.805, 9.402, 8.568], [7.857, 9.764, 5.699], [8.9, 3.283, 8.9], [2.125, 4.662, 11.712], [8.753, 5.523, 7.57], [1.642, 5.239, 5.157], [0.939, 1.613, 10.301], [5.622, 3.816, 5.892], [9.032, 7.354, 5.736], [8.516, 5.862, 6.006], [8.047, 0.427, 11.437], [4.952, 2.414, 6.241], [0.184, 10.077, 12.397], [9.152, 8.893, 6.164], [4.192, 6.049, 5.735], [2.104, 0.169, 5.091], [2.278, 7.878, 5.05], [9.487, 4.816, 5.145], [2.464, 1.842, 9.72], [0.009, 8.77, 11.432], [5.515, 5.344, 6.408], [2.284, 7.912, 8.132], [5.257, 9.547, 10.092], [2.138, 6.531, 7.31], [2.01, 1.713, 7.279], [9.119, 10.485, 8.708], [1.032, 7.551, 11.155], [0.716, 4.688, 10.847], [7.923, 3.323, 10.171], [3.814, 0.082, 8.159], [1.738, 9.137, 7.235], [0.354, 5.054, 9.311], [0.855, 9.693, 13.796], [5.956, 6.194, 10.363], [4.598, 5.555, 12.47], [5.378, 9.565, 11.686], [0.465, 4.179, 5.57], [3.65, 2.209, 5.293], [5.51, 8.051, 12.234], [7.452, 10.302, 22.418], [2.204, 3.291, 22.435], [7.544, 8.73, 18.298], [2.204, 10.295, 22.423], [4.648, 6.788, 22.484], [2.569, 8.744, 18.297], [6.076, 3.291, 20.944], [9.892, 3.295, 22.481], [7.452, 3.298, 22.411], [0.831, 10.296, 20.951], [9.893, 6.798, 22.475], [8.724, 10.573, 18.241], [7.018, 9.082, 16.392], [8.58, 3.004, 18.028], [1.266, 4.87, 16.742], [5.023, 3.398, 16.81], [7.528, 4.939, 18.273], [2.204, 6.798, 22.434], [4.648, 3.286, 22.479], [0.834, 3.297, 20.96], [2.403, 4.858, 18.36], [6.17, 3.333, 18.835], [10.217, 5.046, 20.666], [2.078, 8.12, 14.216], [2.24, 8.543, 20.471], [3.374, 10.558, 18.019], [6.263, 10.245, 18.88], [6.113, 1.75, 16.706], [7.488, 8.545, 20.466], [0.183, 6.783, 16.816], [10.215, 8.547, 20.66], [3.362, 2.954, 17.926], [2.243, 5.048, 20.478], [8.746, 8.546, 22.048], [3.496, 1.538, 22.056], [7.24, 1.486, 18.312], [4.251, 8.024, 17.647], [7.49, 5.053, 20.462], [2.095, 1.469, 18.369], [4.647, 10.288, 22.482], [0.956, 10.225, 18.855], [9.893, 10.296, 22.474], [8.743, 1.546, 22.045], [7.487, 1.546, 20.46], [8.932, 10.227, 15.529], [6.746, 6.832, 18.655], [10.216, 1.549, 20.661], [4.96, 1.539, 20.66], [1.33, 8.714, 16.676], [0.986, 3.337, 18.868], [4.966, 5.042, 20.669], [3.496, 8.538, 22.057], [8.977, 4.586, 13.191], [4.934, 6.71, 16.323], [8.744, 5.046, 22.048], [10.242, 10.13, 16.984], [6.078, 10.292, 20.949], [0.621, 1.542, 16.906], [9.4, 5.387, 17.703], [3.431, 6.832, 15.147], [2.24, 1.551, 20.472], [4.964, 8.54, 20.666], [9.372, 8.204, 17.502], [7.453, 6.797, 22.428], [9.213, 0.245, 12.523], [0.834, 6.796, 20.957], [6.082, 6.792, 20.954], [3.499, 5.039, 22.062], [10.244, 3.465, 17.065], [3.565, 9.532, 14.493], [1.45, 6.778, 18.605], [9.589, 3.886, 15.292], [8.212, 8.241, 14.488], [4.128, 10.347, 12.336], [7.622, 7.01, 14.725], [9.007, 4.84, 14.531], [8.022, 9.22, 15.418], [4.201, 3.5, 14.952], [6.306, 6.913, 14.914], [4.037, 2.631, 13.897], [3.833, 0.057, 13.656], [6.396, 4.874, 16.653], [8.516, 5.989, 15.082], [3.887, 1.316, 14.226], [2.191, 7.628, 12.299], [0.667, 6.853, 14.935], [4.93, 10.251, 16.235], [4.084, 5.266, 17.478], [8.188, 5.148, 12.248], [2.177, 4.968, 14.387]]}, "run_times": ["melt and quench of 2 cells with the learned potential PET-MAD, 64 runs (162 atoms): 2,825 to 5,617 s each on 4 vCPUs (AMD EPYC, Intel Xeon).", "r²SCAN relaxation, 127 runs (162 atoms): 125 to 1,172 s each on 16 vCPUs (AMD EPYC, Intel Xeon).", "HSE06 single point, 4 runs (162 atoms): 470 to 717 s each on 16 vCPUs (AMD EPYC, Intel Xeon)."]}